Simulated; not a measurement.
{"property": "capture of carriers at a defect's level", "host": "silicon", "formula": "Si", "space_group": "Fd-3m", "defect": "C on a site of Si next to In on a site of Si", "symbol": "C_Si–In_Si", "level": "(0/-1)", "series": ["Capture at the levels of C_Si–In_Si in silicon", "Capture at the (0/-1) level of C_Si in silicon, alone and with a neighbouring defect", "Capture at the (0/-1) level of In_Si in silicon, alone and with a neighbouring defect"], "method": "Every value is calculated by DFT, and not measured, in our plane-wave PAW DFT code. Each is under its method's name: the screened hybrid HSE06; DD-r²SCAN, which is r²SCAN with a share of 1/ε∞ = 0.089 of unscreened exact exchange; the middle-range hybrid HISS; or plain r²SCAN, whose gap is too narrow. The cell has 216 sites, on r²SCAN's lattice, with a shifted 2×2×2 k-mesh and smooth cutoffs centred on 390 eV (HSE06, DD-r²SCAN, HISS and r²SCAN). Each charge's start came from a search of many sites, shapes and spins in r²SCAN and HSE06, on an earlier build. HSE06 relaxed those starts. To find two states that a downhill path joins, one charge's structure is then given the other charge and relaxed. Each method relaxed both states at those spins, and followed each along the line through the minima, with closed shells kept unpolarised. Lower electronic states were searched for at both minima's structures, and not at the other points. The points take a looser SCF tolerance than the default, which moved a test's energy by under 0.2 meV. Where the carrier leaves its orbital on the defect, the difference of the two curves is extended as a straight line. Levels have Kumagai and Oba's correction (Phys. Rev. B 89, 195205), and count from that method's own band edges. Cross-sections follow Alkauskas, Yan and Van de Walle (Phys. Rev. B 90, 075202), on each method's anharmonic curves. All take HSE06's electron–phonon coupling with the bands within 26 meV of the edge, uncorrected for the cell's charge, and a point charge's Sommerfeld factor at HSE06's harmonic mean mass. That analysis is by our own code. There is no spin–orbit coupling, dispersion term, vibrational entropy or narrowing of the gap by vibrations.", "lab_check": {"result": "This kind missed most of the marks that were set before it was compared with measurements. Only its levels passed. The figures are HSE06's, mostly for Si, Ge and GaN, and no gate oxide or silicon nitride was checked.", "levels": "Passed in HSE06 and DD-r²SCAN, and missed in the other two. 55 of 57 were found, and missed by 0.13 eV on average (10% of the gap), and by up to 0.67. DD-r²SCAN's missed by 0.13, HISS's by 0.18 and r²SCAN's by 0.28. Differences within a host missed by 0.14 eV, which is 90% of their mean size, though those over 0.2 eV had the right sign in 93% of pairs. The only three in oxides (Ga₂O₃ and ZnO) were all about 0.4 eV too shallow (34 to 71% of their depth). HSE06's gaps of GaN and AlN are 8% too narrow, and the other hybrids' 5 to 16% too wide. Oxides' gaps may be further off.", "relaxation_energies": "Missed. 20 were too large by 0.17 eV on average (53% of the measured mean), as an offset and not a factor, and the other hybrids' were larger still. In GaN about 0.07 eV of that comes from how the measured ones are defined. Changes within a host were good to 28%, and those over 0.1 eV had the right sign in 96% of pairs. Ten phonon energies were 37% too low, largely as they leave out the ions beyond the cell.", "light": "Missed. All 16 energies were too low, by 0.45 eV on average (17%; DD-r²SCAN's missed by 12% and HISS's by 11%) and by up to 1.3 in ZnO, though changes over 0.2 eV within a host all had the right sign. Ten widths in GaN were within 11% on average, but their order was unreliable.", "cross_sections": "Missed badly. 30 of 44 got a value. The 16 that release under three times their relaxation energy were off by a median factor of 10, and by up to 10⁵. The other 14 were off by a median factor of about 6,000, and by up to 10¹⁰ or more, nearly all too low, as were all 7 at attractive centres.", "barriers": "Missed. The cross-sections' own had a value for only 11, which missed by 0.02 eV on average, or as much as their size. Of the 16 classical barriers on the curves, 8 were under 0.1 eV, and the rest were 0.12 to 2.3 eV. So a high barrier or a small cross-section here doesn't show that the real capture is slow."}, "known_error": "A random sample, of 69 levels of 25 defects, was repeated in HSE06 in a cell about twice as large, at one k-point. In gaps over 2 eV the levels moved by 0.3% of the gap on average, the relaxation energies by 1.5% of their mean and the barriers by 5% of theirs. In narrower gaps those were 1.3%, 7% and 27%, the last mostly in a few cases. Cross-sections typically moved under twofold, but at worst by over 10⁵ (in Ge). By the later, fuller set of those repeats, about one in nine distances between the minima, and one in seven Huang–Rhys factors, moved by 10% or more. Searching 26 crossings in all coordinates changed their barriers by about 20% of their mean, and lowered 5 by over 0.1 eV. In a small cell, VASP's HSE06 repeated 172 sums of the two relaxation energies to 0.3% of their mean in the wider gaps, and to 0.5% in the narrower. In one more it ended in another electronic state, and was 55% higher. A barrier that rests on an extended curve is rough. Searching 61 defects again, with three times the random moves, found a lower state at 7 of their 183 stable charges (4%).", "definitions": "Q is the mass-weighted distance along the straight line from the higher charge's minimum (x = 0) to the lower's (x = 1). A charge's relaxation energy is its energy at the other's structure above its own minimum. Its phonon energy is from the cell's curvature along Q about that minimum, and its Huang–Rhys factor counts the phonons in its relaxation. A barrier on the curves is the least classical energy at which the two states meet, with the carrier at its band's edge. Tunnelling or a crossing off the line can make a real activation energy far lower, and a repulsive centre's field adds to it. Marcus's is (released − λ)²/4λ, for the mean relaxation energy λ, where the two are within twofold. A capture is inverted if it releases more than the final charge's relaxation energy. Light's energies are vertical ones, between the level and that band's edge. They're given where they lie in the gap and both charges keep the carrier on the defect, and don't show that it glows. A width is at half height, for a Gaussian. It takes one vibration along the line for all those in the cell, and so is narrower than they would give wherever soft and stiff ones both take part. A cross-section is for direct capture by many phonons alone, into one final structure, and is the coefficient over √(3kT/m), with the density-of-states mass. It leaves out capture through excited or hydrogen-like states, other vibrations, Auger capture and light, so a real one can be far larger. The carrier is taken to be in its band, though many oxides trap holes by themselves. A host's atom between the sites, with an empty site beside it, has sometimes just swung aside by about 1 Å, with its bonds whole. A small v is a vacancy.", "notes_with_values_in_HSE06_unless_they_name_another_method": ["Some of these results are doubtful; see the notes after them."], "band_gap_eV": {"HSE06": 1.14, "DD-r²SCAN": 1.15, "HISS": 1.42, "r²SCAN": 0.77}, "level_above_valence_band_eV": {"HSE06": 0.09, "HISS": 0.18}, "distance_between_the_minima_u½Å": {"HSE06": 0.89, "HISS": 1.38}, "longest_move_of_an_atom_Å": {"HSE06": 0.06, "HISS": 0.1}, "states": [{"charge": 0, "net_spin_μB": 1, "structure_in_HSE06": "One C lies on a 4-fold site of Si, with 3 Si at 1.95 Å and 1 In at 2.28 Å. One In lies 0.35 Å from a 4-fold site of Si, with 1 C at 2.28 Å and 3 Si at 2.56 to 2.62 Å. Those two atoms are 2.28 Å apart.", "relaxation_is_a_rough_one_from_an_extended_curve_in": "HSE06 and HISS", "relaxation_energy_eV": {"HSE06": 0.03, "HISS": 0.14}, "phonon_energy_meV": {"HSE06": 20, "HISS": 24}, "Huang_Rhys_factor": {"HSE06": 1.5, "HISS": 5.8}}, {"charge": -1, "net_spin_μB": 0, "structure_in_HSE06": "One C lies on a 4-fold site of Si, with 3 Si at 1.94 Å and 1 In at 2.30 Å. One In lies 0.32 Å from a 4-fold site of Si, with 1 C at 2.30 Å and 3 Si at 2.56 Å. Those two atoms are 2.30 Å apart.", "relaxation_energy_eV": {"HSE06": 0.07, "HISS": 0.19}, "phonon_energy_meV": {"HSE06": 28, "HISS": 30}, "Huang_Rhys_factor": {"HSE06": 2.6, "HISS": 6.2}}], "electron_capture": {"reaction": "C_Si–In_Si(0) + e⁻ → C_Si–In_Si(-1)", "centre": "neutral", "energy_released_eV": {"HSE06": 1.05, "HISS": 1.24}, "barrier_rests_on_an_extended_curve_in": "HSE06", "barrier_on_the_curves_eV": {"HSE06": 1.62, "HISS": 1.29}, "Marcus's_barrier_eV": {"HISS": 1.78}, "emitted_light_eV": {"HSE06": 0.98, "HISS": 1.06}, "its_width_at_0_K_eV": {"HSE06": 0.12, "HISS": 0.18}, "doubts_on_the_cross_section": "In HSE06 the capture releases over three times its relaxation energy, where one vibration gives far too little, and other routes usually take over.", "direct_multiphonon_cross_section_at_300_K_cm²": {"HSE06": "under 1e-24", "HISS": "under 1e-24"}, "in_HSE06": {"coupling_eV_per_u½Å": 0.0035, "coupling_taken_at": "C_Si–In_Si(0)", "Sommerfeld_factor_at_300_K": 1.0}}, "hole_capture": {"reaction": "C_Si–In_Si(-1) + h⁺ → C_Si–In_Si(0)", "centre": "attractive", "energy_released_eV": {"HSE06": 0.09, "HISS": 0.18}, "barrier_rests_on_an_extended_curve_in": "HSE06 and HISS", "barrier_on_the_curves_eV": {"HSE06": 0.05, "HISS": 0.0}, "Marcus's_barrier_eV": {"HISS": 0.0}, "absorbed_light_that_frees_the_carrier_eV": {"HSE06": 0.16, "HISS": 0.37}, "no_cross_section": "No usable electron–phonon coupling was obtained."}, "agreement_between_methods": {"the_level_lies": {"in the gap's lower half": "HSE06 and HISS"}, "the_lower_barrier_on_the_curves_is": {"the hole's": "HSE06 and HISS"}, "the_electron's_capture_is": {"inverted": "HSE06 and HISS"}, "the_hole's_capture_is": {"inverted": "HSE06 and HISS"}, "range_of_λ_among_the_hybrids_as_percent_of_its_mean": 105}, "atoms_in_HSE06": {"orbital_that_takes_the_carrier": "By Löwdin's projections at x = 0.5 and one k-point, which can make like atoms differ, it has 11% on Si6 (mostly p) and 7% on In1 (mostly p), and 33% on the half of the atoms that is furthest from the defect.", "bonds_and_near_distances_that_change_most_Å_from_0_to_-1": ["Si6–In1 2.619 → 2.563", "Si5–In1 2.618 → 2.563", "C1–In1 2.279 → 2.304", "Si10–Si8 2.366 → 2.343", "Si9–Si7 2.366 → 2.343", "Si5–Si7 2.347 → 2.327"], "columns": "atom | place at x = 0, in Å from the defect's middle | move to x = 1, in Å | moments at x = 0 and 1, in μB", "nearest_atoms": ["C1 | -0.66 0.65 0.66 | 0.00 0.01 0.00 | 0.01 0.00", "In1 | 0.66 -0.65 -0.66 | 0.00 -0.04 0.00 | 0.10 0.00", "Si1 | -1.72 -0.61 1.72 | 0.01 0.00 -0.01 | 0.00 0.00", "Si2 | -1.71 1.71 -0.59 | 0.01 -0.01 -0.01 | 0.00 0.00", "Si3 | 0.59 1.71 1.71 | 0.00 -0.01 -0.01 | 0.00 0.00", "Si4 | 2.26 0.57 -2.26 | -0.01 0.00 0.01 | 0.01 0.00", "Si5 | 2.25 -2.32 0.58 | 0.00 0.06 0.01 | 0.10 0.00", "Si6 | -0.58 -2.32 -2.25 | -0.01 0.06 0.00 | 0.10 0.00", "Si7 | 3.56 -0.86 1.87 | 0.03 -0.02 0.03 | 0.04 0.00", "Si8 | -1.87 -0.86 -3.56 | -0.03 -0.02 -0.03 | 0.04 0.00", "Si9 | 4.94 -2.23 3.23 | 0.02 0.01 0.02 | 0.03 0.00", "Si10 | -3.23 -2.23 -4.94 | -0.02 0.01 -0.02 | 0.03 0.00"]}, "curves_in_HSE06": {"columns": "x | Q in u½Å | the cell's energy in eV above its own minimum, of C_Si–In_Si(0) | of C_Si–In_Si(-1). Brackets mark a point that the curve leaves out, as one charge's electrons are changing their state there or before it, and a dash one that wasn't obtained.", "points": ["-6.82 | -6.10 | 2.579 | –", "-5.00 | -4.47 | 1.391 | (2.355)", "-3.35 | -3.00 | 0.610 | 1.283", "-2.02 | -1.81 | 0.210 | 0.635", "0.00 | 0.00 | 0.000 | 0.072", "0.25 | 0.22 | 0.002 | 0.040", "0.50 | 0.45 | 0.008 | 0.018", "0.75 | 0.67 | 0.017 | 0.005", "1.00 | 0.89 | (0.029) | 0.000", "2.39 | 2.14 | (0.190) | 0.142", "3.85 | 3.45 | – | 0.603", "5.34 | 4.77 | – | 1.400", "6.90 | 6.17 | – | 2.596"]}, "host_crystal": {"primitive_cell_Å": ["0.0000 2.7221 -2.7221", "-2.7221 -2.7221 0.0000", "0.0000 2.7221 2.7221"], "supercell_matrix": [[-3, -6, -3], [-3, 0, 3], [-3, 0, -3]], "nearest_image_Å": 16.3, "means_over_directions_in_HSE06": {"optical_permittivity": 11.22, "static_permittivity": 11.2}, "masses_of_one_band_and_valley_in_HSE06": {"electron": {"density_of_states": 0.32, "harmonic_mean": 0.26}, "hole": {"density_of_states": 0.57, "harmonic_mean": 0.22}}}, "notes_on_the_results": {"notes_with_values_in_HSE06_unless_they_name_another_method": ["In HSE06 the carrier's orbital reaches across much of the cell, so its values may depend on the cell's size.", "In DD-r²SCAN and r²SCAN a carrier spread over the cell on relaxing, so there are no values."]}, "run_times": ["HSE06 relaxation and search for lower electronic states in our DFT code, 3 runs (216 atoms): 31 to 43 s each on one H100.", "HSE06 in our DFT code: both charges' relaxations, the points of both curves, and the searches for lower electronic states (216 atoms): 471 s on one H100.", "HSE06 relaxation of the perfect supercell, and band edges in the primitive cell, in our DFT code (216 atoms): 16 s on one H200.", "HSE06 electron–phonon couplings with the band edges in our DFT code (216 atoms): 258 s on one H100.", "DD-r²SCAN in our DFT code: both charges' relaxations, the points of both curves, and the searches for lower electronic states (216 atoms): 453 s on one H100.", "DD-r²SCAN relaxation of the perfect supercell, and band edges in the primitive cell, in our DFT code (216 atoms): 20 s on one H200.", "HISS in our DFT code: both charges' relaxations, the points of both curves, and the searches for lower electronic states (216 atoms): 513 s on one H100.", "HISS relaxation of the perfect supercell, and band edges in the primitive cell, in our DFT code (216 atoms): 29 s on one H200.", "r²SCAN in our DFT code: both charges' relaxations, the points of both curves, and the searches for lower electronic states (216 atoms): 2,133 s on 32 vCPUs (AMD EPYC 9755).", "r²SCAN relaxation of the perfect supercell, and band edges in the primitive cell, in our DFT code (216 atoms): 44 s on 32 vCPUs (AMD EPYC)."]}